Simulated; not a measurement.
{"formula": "TiGeF6", "space_group": "Fm-3m", "property": "spin–orbit splittings at the band edges", "method": {"name": "r²SCAN with spin–orbit coupling", "program": "dft", "known_error": "In our tests on 11 semiconductors with no atom heavier than tellurium, r²SCAN's split-off energies were typically 5% under the measured ones (in Carrier and Wei, arXiv:cond-mat/0403409), while its gaps are usually too narrow, and its spin splittings have had only one test against measurement (Sakano et al., arXiv:1205.3005)."}, "notes": ["The bands, and so the gap, were made self-consistent with spin–orbit coupling, with no atom moved.", "The crystal has an inversion, which with time reversal keeps every level twofold, so no band's spins are split.", "The remaining notes are on the crystal's structure and ground state.", "In our tests on five chlorides and bromides, the gap in r²SCAN with a U was up to 1.5 eV too narrow. We have tested no fluoride, whose gap may be several eV too narrow."], "structure": {"cell": {"a": 8.2}, "sites": [["Ti", "4a", 0, 0, 0], ["Ge", "4b", 0.5, 0.5, 0.5], ["F", "24e", 0.229, 0, 0]], "relaxed_in": "r²SCAN+U (U = 1.4 eV on Ti)", "starting_structure": "a calculated one from the Alexandria database"}, "values": {"r²SCAN_gap_without_the_coupling_eV": 2.91, "r²SCAN_gap_with_the_coupling_eV": 2.9, "valence_top_at": "L", "conduction_bottom_at": "L", "valence_spin_splitting_meV": 0, "valence_spin_splitting_coefficient_α_eV_Å": 0, "conduction_spin_splitting_meV": 0, "conduction_spin_splitting_coefficient_α_eV_Å": 0}, "ground_state": {"method": "r²SCAN+U", "program": "dft", "energy_above_hull_meV_per_atom": 61, "magnetic_order": "none"}, "notes_on_the_results": {"notes": ["Without the coupling, the conduction edge at L has three levels within 95 meV. With it, the second pair of levels there lies 91 meV higher than the first, and the third 112 meV higher. The closest fit to one threefold level has a split-off energy of 39 meV. That doesn't count as a value, since unrelated levels can fit so small an energy by chance.", "Without the coupling, the valence edge isn't a threefold level that lies clear of the other bands, so it gets no split-off energy."]}, "run_times": {"this_property": ["r²SCAN single point, 2 runs (8 atoms): 5 s (4×4×4 k-mesh) and 5 s (7×7×7 k-mesh) on 4 vCPUs (AMD EPYC).", "r²SCAN single point with band energies, 2 runs (8 atoms, 4×4×4 k-mesh): 6 s (bands at 12 k-points) and 8 s (bands at 33 k-points) on 4 vCPUs (AMD EPYC).", "r²SCAN+SOC single point with band energies (8 atoms, 4×4×4 k-mesh, with a search for the band edges over many further k-points): 7 s on 16 vCPUs (AMD EPYC).", "Together these used 3.5 vCPU-minutes."]}}